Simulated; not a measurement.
{"formula": "La5Ga4SnSb10", "space_group": "P1", "property": "Bader charges", "method": {"name": "r²SCAN+rVV10, with Bader's analysis of the density", "program": "our DFT code", "known_error": "In our tests on over 100 crystals, our DFT code's and VASP's mean charges of an element differed by 0.01 e in the median, and by about 0.3 e at most, in perchlorates, where our DFT code's match a calculation with all the electrons."}, "notes": ["Sites are numbered by element in the order of the structure's list, and are given only where an element's atoms differ by 0.05 e or more.", "A Bader charge is not an oxidation state: in a salt it's usually smaller, and in an alloy it also counts how the atoms share the space.", "Our own script averages the atoms' charges, and gives any maximum of the density on a bond between two like atoms of a non-metal or metalloid to those atoms.", "Electrons between the atoms, as in an electride, count as an atom's unless the density has a maximum there.", "The values leave out spin–orbit coupling."], "structure": {"cell": {"a": 4.414, "b": 11.735, "c": 22.008, "alpha": 100.82, "beta": 90, "gamma": 89.97}, "sites": [["La", "1a", 0, 0, 0], ["La", "1a", -0.0001, 0.005, 0.8001], ["La", "1a", 0.4899, 0.4443, 0.7435], ["La", "1a", 0.4915, 0.4489, 0.9451], ["La", "1a", 0.4961, 0.4497, 0.1427], ["La", "1a", 0.4974, 0.4436, 0.5395], ["La", "1a", 0.5009, 0.4484, 0.3395], ["La", "1a", 0.99, -0.0002, 0.3945], ["La", "1a", 0.9921, 0.0052, 0.5962], ["La", "1a", 0.9961, 0.9986, 0.1972], ["Ga", "1a", 0.2446, 0.7241, 0.1988], ["Ga", "1a", 0.2444, 0.7243, 0.3945], ["Ga", "1a", 0.2446, 0.7242, 0.0038], ["Ga", "1a", 0.2443, 0.7245, 0.6095], ["Ga", "1a", 0.2446, 0.7242, 0.8167], ["Ga", "1a", 0.7446, 0.7243, 0.1412], ["Ga", "1a", 0.7443, 0.7244, 0.3371], ["Ga", "1a", 0.7447, 0.7243, 0.9464], ["Sn", "1a", 0.7444, 0.7246, 0.5373], ["Sn", "1a", 0.7449, 0.7245, 0.7442], ["Sb", "1a", -0.0011, 0.5415, 0.6508], ["Sb", "1a", 0.0025, 0.5431, 0.449], ["Sb", "1a", 0.4873, 0.9062, 0.4855], ["Sb", "1a", 0.4902, 0.9075, 0.6877], ["Sb", "1a", 0.4941, 0.8982, 0.2865], ["Sb", "1a", 0.4979, 0.8985, 0.0879], ["Sb", "1a", 0.4971, 0.2238, 0.021], ["Sb", "1a", 0.4968, 0.2253, 0.8215], ["Sb", "1a", 0.5011, 0.903, 0.8899], ["Sb", "1a", 0.4963, 0.2231, 0.2191], ["Sb", "1a", 0.494, 0.2253, 0.6196], ["Sb", "1a", 0.4939, 0.2233, 0.4179], ["Sb", "1a", 0.9953, 0.2237, 0.5182], ["Sb", "1a", 0.9969, 0.2248, 0.3186], ["Sb", "1a", 0.9929, 0.224, 0.7203], ["Sb", "1a", 0.9964, 0.2251, 0.1205], ["Sb", "1a", 0.9947, 0.2252, 0.9218], ["Sb", "1a", 0.9894, 0.5453, 0.854], ["Sb", "1a", 0.9941, 0.5498, 0.0533], ["Sb", "1a", 0.9975, 0.5505, 0.252]], "relaxed_in": "r²SCAN+rVV10", "starting_structure": "a calculated one from the Materials Project"}, "values": {"mean_charges_e": {"La": 1.51, "Ga": 0.08, "Sn": 0.05, "Sb": -0.79}, "charges_of_unlike_sites_e": {"Ga1": 0.06, "Ga2": 0.05, "Ga3": 0.07, "Ga4": 0.12, "Ga5": 0.14, "Ga6": 0.06, "Ga7": 0.07, "Ga8": 0.04, "Sb1": -0.95, "Sb2": -0.98, "Sb3": -0.97, "Sb4": -0.95, "Sb5": -1.01, "Sb6": -1.01, "Sb7": -0.59, "Sb8": -0.61, "Sb9": -0.98, "Sb10": -0.59, "Sb11": -0.61, "Sb12": -0.59, "Sb13": -0.61, "Sb14": -0.59, "Sb15": -0.61, "Sb16": -0.59, "Sb17": -0.59, "Sb18": -0.98, "Sb19": -1.01, "Sb20": -1.01}, "mean_basin_volumes_Å3": {"La": 23.2, "Ga": 19.8, "Sn": 26.2, "Sb": 33.9}}, "ground_state": {"method": "r²SCAN+rVV10", "program": "our DFT code", "energy_above_hull_meV_per_atom": 17, "magnetic_order": "none"}, "run_times": {"this_property": ["Our DFT code, r²SCAN+rVV10 single point with Bader charges (40 atoms, 96 k-points): 8.8 min on 16 vCPUs (Intel Xeon)."]}}